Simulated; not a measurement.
{"formula": "BiTaF8", "space_group": "P2_1/m", "property": "large polarons", "method": {"name": "r²SCAN+rVV10, by Fröhlich's model and Feynman's solution of it, from the band masses, the Born charges and the vibrations at Γ, with the response to a field in r²SCAN", "program": "dft", "known_error": "In our tests on six simple semiconductors and halides, the electrons' coupling lay within 20% of the value that follows from measurements in five (listed by Devreese, arXiv:cond-mat/0004497) and was half of it in CuCl (whose measured phonon we took from memory), and holes, edges of d or f bands and compounds of Pb, Bi or Po weren't tested."}, "notes": ["Spin–orbit coupling is left out. Where an edge is made of the levels of Bi or Ta, other than s levels, it can change that carrier's mass severalfold, and the other values change with the mass.", "Masses are in electron masses, at the polar phonons' energy from each band edge, and α is the Fröhlich coupling. The model leaves out short-range forces, which can trap a carrier whatever its α.", "Here k is in the reciprocal vectors of the cell that is given.", "The remaining notes are on the crystal's structure and ground state.", "Without spin–orbit coupling, the gap in r²SCAN+rVV10 of a compound of Pb, Bi or Po can be far wider than the real one, as it is in PbTe and Bi₂Te₃.", "With spin–orbit coupling a gap in r²SCAN+rVV10 is usually too narrow, so it needn't be nearer the real one than the gap without."], "caution": "Some of these results are doubtful; see the notes after them.", "structure": {"cell": {"a": 6.305, "b": 6.737, "c": 7.089, "beta": 104.58}, "sites": [["Bi", "2e", 0.0712, 0.25, 0.4247], ["Ta", "2e", 0.6896, 0.25, 0.8152], ["F", "2e", 0.4525, 0.25, 0.9244], ["F", "2e", 0.5016, 0.25, 0.5605], ["F", "2e", 0.8842, 0.25, 0.0727], ["F", "2e", 0.9575, 0.25, 0.7157], ["F", "4f", 0.196, 0.5338, 0.6097], ["F", "4f", 0.2777, 0.029, 0.2019]], "relaxed_in": "r²SCAN+rVV10", "starting_structure": "a guess, made by putting other elements into another crystal's structure, and relaxing or resizing it with learned potentials"}, "values": {"electron_frohlich_coupling": 13.6, "electron_polaron_binding_meV": null, "electron_polaron_mass_m_e": null, "hole_frohlich_coupling": 14.5, "hole_polaron_binding_meV": null, "hole_polaron_mass_m_e": null, "mean_longitudinal_polar_phonon_meV": 43}, "ground_state": {"method": "r²SCAN+rVV10", "program": "dft", "energy_above_hull_meV_per_atom": 10, "magnetic_order": "none"}, "notes_on_the_results": {"notes": ["ε∞ is 2.57 and ε₀ is 12.4, and 1/ε∞ − 1/ε₀, as a mean over directions, is 0.301. The longitudinal polar modes that screen most lie between 16 and 82 meV. One mean stands for them only roughly.", "Electrons, at a point near k = (0.21, 0, −0.14): the conductivity mass is 5.1, and α uses ⟨√m⟩² = 5.8. Summed over the polar modes, α is 13.60, and with a mean phonon of 43 meV the length √(ħ/2mω) is 3.9 Å. The polaron is bound by 956 meV, and its mass is 4700. With the band's anisotropy, the coupling is taken to add to the polaron's mass as α = 15.47 would in a round band. By direction and band, the masses run from about 2.8 to 14 or more, so one mass stands for them only roughly. The polaron's binding and mass count as no value, since so strongly coupled a carrier may well trap itself and hop, which a large polaron's model doesn't describe.", "Holes, at the zone-boundary point k = (0.5, 0, 0): the conductivity mass is 5.8, and α uses ⟨√m⟩² = 6.6. Summed over the polar modes, α is 14.48, and with a mean phonon of 43 meV the length √(ħ/2mω) is 3.7 Å. The polaron is bound by 1070 meV, and its mass is 6900. With the band's anisotropy, the coupling is taken to add to the polaron's mass as α = 16.41 would in a round band. By direction and band, the masses run from about 3.6 to 17 or more, so one mass stands for them only roughly. The polaron's binding and mass count as no value, since so strongly coupled a carrier may well trap itself and hop, which a large polaron's model doesn't describe."]}, "run_times": {"this_property": ["r²SCAN+rVV10 finite-difference Γ-point phonons with their ground state (20 atoms, 36 k-points): 2.0 min on 16 vCPUs (AMD EPYC).", "r²SCAN DFPT permittivity and Born charges with their ground state (20 atoms, 36 k-points, further k-points of its own for the field's response): 15 s on 16 vCPUs (AMD EPYC).", "r²SCAN+rVV10 single point with band energies, 2 runs (20 atoms, 36 k-points): 15 s (bands at 196 k-points) and 16 s (bands at 105 k-points) on 16 vCPUs (AMD EPYC).", "Together these used 45 vCPU-minutes."]}}